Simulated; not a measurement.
{"formula": "Sb4Se3S3", "space_group": "P2_1/m", "property": "core-level shift in X-ray photoemission", "of": {"line": "Sb 3d", "reference": "antimony, in space group 166"}, "method": {"name": "r²SCAN without spin–orbit coupling, with a core electron taken out of one atom in a supercell of 60 atoms, and the valence electrons relaxed (ΔSCF). Our own script subtracts the reference crystal's result", "program": "VASP 6.6.1, with our DFT code and pydefect 0.10.1 for a charged supercell's images", "known_error": "In our tests on 31 lines of mostly covalent crystals with a gap and no oxygen or halogen, it missed the measured shifts by 0.3 eV on average, usually too high, and by about 0.9 in diamond, AlN and ZnS, while in ionic oxides most shifts were about 1 eV too high."}, "notes": ["The hole leaves the supercell charged. The screening part includes a correction of +0.14 eV for its periodic images, with the electrons' permittivity of 8.6 to 14.6 that our DFT code gives in r²SCAN.", "Counted from the valence band's top, as the known error's measurements of such crystals are too, a shift tells as much of that top as of the atom's charge. Counted from the Fermi level, as most spectra are, the line would lie higher by up to that top's real distance from the conduction band. The top is r²SCAN's, whose error differs between kinds of state, so a small shift between two crystals with unlike tops may be the functional's.", "The sites of Sb are numbered as the structure lists them, and a value without a site is the mean over its atoms.", "A positive shift is a higher binding energy than the reference's. The initial-state part is from the level's depth in the ground state, and the screening part is positive where the hole is screened less well than in the reference. Satellites, vibrations and surfaces are left out.", "The level's depth is from the crystal's own cell, and the screening part from two runs of the supercell with the same settings, with the hole and without. There the hole's atom is a species of its own, and the others may have softer PAW files.", "The reference was calculated at its measured structure.", "The remaining notes are on the crystal's structure and ground state.", "Without spin–orbit coupling, a narrow gap in r²SCAN+rVV10 of a compound of Sb, Te, Hg or Tl can be too wide as well as too narrow."], "values": {"binding_energy_from_the_valence_band_top_eV": 528.55, "binding_energy_shift_eV": 0.35, "initial_state_part_eV": -0.31, "screening_part_eV": 0.66, "binding_energy_from_the_valence_band_top_by_site_eV": {"Sb1": 528.53, "Sb2": 528.52, "Sb3": 528.47, "Sb4": 528.66}, "binding_energy_shift_by_site_eV": {"Sb1": 0.33, "Sb2": 0.32, "Sb3": 0.27, "Sb4": 0.46}, "initial_state_part_by_site_eV": {"Sb1": -0.35, "Sb2": -0.35, "Sb3": -0.33, "Sb4": -0.22}, "screening_part_by_site_eV": {"Sb1": 0.68, "Sb2": 0.67, "Sb3": 0.61, "Sb4": 0.68}, "counted_from": "the valence band's top", "reference_counted_from": "the Fermi level"}, "structure": {"cell": {"a": 11.366, "b": 3.913, "c": 11.876, "beta": 91}, "sites": [["Sb", "2e", 0.0246, 0.25, 0.3555], ["Sb", "2e", 0.4655, 0.25, 0.858], ["Sb", "2e", 0.6762, 0.25, 0.5312], ["Sb", "2e", 0.8296, 0.25, 0.0269], ["Se", "2e", 0.443, 0.25, 0.3698], ["Se", "2e", 0.697, 0.25, 0.2094], ["Se", "2e", 0.817, 0.25, 0.7128], ["S", "2e", 0.0586, 0.25, 0.8836], ["S", "2e", 0.1237, 0.25, 0.5415], ["S", "2e", 0.3784, 0.25, 0.0462]], "relaxed_in": "r²SCAN+rVV10", "starting_structure": "an ordered model of a disordered alloy, made by putting other elements into a structure from the Materials Project or the Crystallography Open Database and relaxing it with the learned potential PET-OMat"}, "ground_state": {"method": "r²SCAN+rVV10", "program": "our DFT code", "energy_above_hull_meV_per_atom": 1, "magnetic_order": "none"}, "run_times": {"this_property": ["Our DFT code, r²SCAN DFPT permittivity and Born charges with their ground state (20 atoms, 48 k-points, further k-points of its own for the field's response): 2.5 min on 16 vCPUs (AMD EPYC).", "pydefect, image-charge correction: 2 s on 4 vCPUs (Intel Xeon).", "Its runs, timed or not, include those on its reference."]}}